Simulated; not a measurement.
{"series": "Core levels after adsorption of HCOOH on hydroxylated SiO₂", "what_changes": "its form and face", "about": "These values are gathered from the members' own records, and the series may have further members that aren't given here. A pair of members is compared in the methods that have both. The methods disagree on it if two put it in opposite orders, each by more than any stated margin, and it's otherwise too close to tell if one is within that margin. Signs are counted likewise. A percentage is null where the mean size is within the margin. Agreement between methods doesn't show that they're right.", "quantities": [{"quantity": "O 1s binding energy from the clean face's vacuum level, in eV", "methods_and_checks": ["Plane-wave PAW DFT in VASP 6.6.1, as the difference of total energies with and without a core hole, corrected on a surface for the hole's periodic images. Each functional takes the same structure, which r²SCAN+rVV10 in our DFT code relaxed, mostly from a learned potential's proposal. Each element's binding energies are tied to one measured line, so the functionals' agreement on their size shows little, and it's their changes between members that test them. The runs have a frozen core, and on our test molecules r²SCAN's 2p shifts of Al, Si, P and S were on average 6 to 7% larger than all-electron PySCF's, by up to 0.6 eV, and some metals' were off by as large a share or more. A small shift whose initial- and final-state parts nearly cancel can be off by a larger one. A member with unlike atoms of an element gives the sort that its note names. Unless the quantity names an element, that atom can be of another element from one member to the next, as the one that binds comes first. Outside metals each face has its own zero, its vacuum level, so a change of binding energy between faces includes that of their potentials, and spectra wouldn't show it as it stands. Members can differ in their site and coverage, and their own records have the known errors."], "members": [{"member": "α-cristobalite SiO₂(101) with 4.9 single silanols per nm²", "note": "1s of O in HCOOH (which has no bond to the surface), bonded to C; its sort is unchecked against measurements", "r²SCAN": 538.73, "HSE06": 538.71, "PBEsol": 538.78}, {"member": "amorphous SiO₂ with 4.1 OH per nm²", "note": "1s of O in HCOOH (which has no bond to the surface), bonded to H and C; its sort is unchecked against measurements", "r²SCAN": 540.07, "HSE06": 540.07, "PBEsol": 540.01}]}, {"quantity": "shift from free HCOOH's O bonded to C, in eV", "methods_and_checks": ["Plane-wave PAW DFT in VASP 6.6.1, as the difference of total energies with and without a core hole, corrected on a surface for the hole's periodic images. Each functional takes the same structure, which r²SCAN+rVV10 in our DFT code relaxed, mostly from a learned potential's proposal. Each element's binding energies are tied to one measured line, so the functionals' agreement on their size shows little, and it's their changes between members that test them. The runs have a frozen core, and on our test molecules r²SCAN's 2p shifts of Al, Si, P and S were on average 6 to 7% larger than all-electron PySCF's, by up to 0.6 eV, and some metals' were off by as large a share or more. A small shift whose initial- and final-state parts nearly cancel can be off by a larger one. A member with unlike atoms of an element gives the sort that its note names. Unless the quantity names an element, that atom can be of another element from one member to the next, as the one that binds comes first. Outside metals each face has its own zero, its vacuum level, so a change of binding energy between faces includes that of their potentials, and spectra wouldn't show it as it stands. Members can differ in their site and coverage, and their own records have the known errors."], "members": [{"member": "α-cristobalite SiO₂(101) with 4.9 single silanols per nm²", "note": "1s of O in HCOOH (which has no bond to the surface), bonded to C; counted from free HCOOH's O bonded to C; its sort is unchecked against measurements", "r²SCAN": -0.15, "HSE06": -0.17}, {"member": "amorphous SiO₂ with 4.1 OH per nm²", "note": "1s of O in HCOOH (which has no bond to the surface), bonded to C; counted from free HCOOH's O bonded to C; its sort is unchecked against measurements", "r²SCAN": -0.07, "HSE06": -0.09, "PBEsol": -0.13}]}, {"quantity": "C 1s binding energy from the clean face's vacuum level, in eV", "methods_and_checks": ["Plane-wave PAW DFT in VASP 6.6.1, as the difference of total energies with and without a core hole, corrected on a surface for the hole's periodic images. Each functional takes the same structure, which r²SCAN+rVV10 in our DFT code relaxed, mostly from a learned potential's proposal. Each element's binding energies are tied to one measured line, so the functionals' agreement on their size shows little, and it's their changes between members that test them. The runs have a frozen core, and on our test molecules r²SCAN's 2p shifts of Al, Si, P and S were on average 6 to 7% larger than all-electron PySCF's, by up to 0.6 eV, and some metals' were off by as large a share or more. A small shift whose initial- and final-state parts nearly cancel can be off by a larger one. A member with unlike atoms of an element gives the sort that its note names. Unless the quantity names an element, that atom can be of another element from one member to the next, as the one that binds comes first. Outside metals each face has its own zero, its vacuum level, so a change of binding energy between faces includes that of their potentials, and spectra wouldn't show it as it stands. Members can differ in their site and coverage, and their own records have the known errors."], "members": [{"member": "α-cristobalite SiO₂(101) with 4.9 single silanols per nm²", "note": "1s of C in HCOOH (which has no bond to the surface), bonded to H and 2 O; its own record has a doubt; its sort is unchecked against measurements. Its energy was slow to settle, probably as electrons drifted into a level that the hole pulls down, so every functional's value may include some or all of that transfer.", "HSE06": 295.77, "PBEsol": 295.33}, {"member": "amorphous SiO₂ with 4.1 OH per nm²", "note": "1s of C in HCOOH (which has no bond to the surface), bonded to H and 2 O; its own record has a doubt; its sort is unchecked against measurements. Its energy was slow to settle, probably as electrons drifted into a level that the hole pulls down, so every functional's value may include some or all of that transfer.", "r²SCAN": 295.55, "HSE06": 295.8, "PBEsol": 295.33}]}, {"quantity": "shift from free HCOOH's C bonded to H and 2 O, in eV", "methods_and_checks": ["Plane-wave PAW DFT in VASP 6.6.1, as the difference of total energies with and without a core hole, corrected on a surface for the hole's periodic images. Each functional takes the same structure, which r²SCAN+rVV10 in our DFT code relaxed, mostly from a learned potential's proposal. Each element's binding energies are tied to one measured line, so the functionals' agreement on their size shows little, and it's their changes between members that test them. The runs have a frozen core, and on our test molecules r²SCAN's 2p shifts of Al, Si, P and S were on average 6 to 7% larger than all-electron PySCF's, by up to 0.6 eV, and some metals' were off by as large a share or more. A small shift whose initial- and final-state parts nearly cancel can be off by a larger one. A member with unlike atoms of an element gives the sort that its note names. Unless the quantity names an element, that atom can be of another element from one member to the next, as the one that binds comes first. Outside metals each face has its own zero, its vacuum level, so a change of binding energy between faces includes that of their potentials, and spectra wouldn't show it as it stands. Members can differ in their site and coverage, and their own records have the known errors."], "members": [{"member": "α-cristobalite SiO₂(101) with 4.9 single silanols per nm²", "note": "1s of C in HCOOH (which has no bond to the surface), bonded to H and 2 O; counted from free HCOOH's C bonded to H and 2 O; its own record has a doubt; its sort is unchecked against measurements. Its energy was slow to settle, probably as electrons drifted into a level that the hole pulls down, so every functional's value may include some or all of that transfer.", "HSE06": -0.14, "PBEsol": -0.26}, {"member": "amorphous SiO₂ with 4.1 OH per nm²", "note": "1s of C in HCOOH (which has no bond to the surface), bonded to H and 2 O; counted from free HCOOH's C bonded to H and 2 O; its own record has a doubt; its sort is unchecked against measurements. Its energy was slow to settle, probably as electrons drifted into a level that the hole pulls down, so every functional's value may include some or all of that transfer.", "r²SCAN": -0.18, "HSE06": -0.12, "PBEsol": -0.25}]}, {"quantity": "shift from free HCOOH's O bonded to H and C, in eV", "methods_and_checks": ["Plane-wave PAW DFT in VASP 6.6.1, as the difference of total energies with and without a core hole, corrected on a surface for the hole's periodic images. Each functional takes the same structure, which r²SCAN+rVV10 in our DFT code relaxed, mostly from a learned potential's proposal. Each element's binding energies are tied to one measured line, so the functionals' agreement on their size shows little, and it's their changes between members that test them. The runs have a frozen core, and on our test molecules r²SCAN's 2p shifts of Al, Si, P and S were on average 6 to 7% larger than all-electron PySCF's, by up to 0.6 eV, and some metals' were off by as large a share or more. A small shift whose initial- and final-state parts nearly cancel can be off by a larger one. A member with unlike atoms of an element gives the sort that its note names. Unless the quantity names an element, that atom can be of another element from one member to the next, as the one that binds comes first. Outside metals each face has its own zero, its vacuum level, so a change of binding energy between faces includes that of their potentials, and spectra wouldn't show it as it stands. Members can differ in their site and coverage, and their own records have the known errors."], "members": [{"member": "α-cristobalite SiO₂(101) with 4.9 single silanols per nm²", "note": "1s of O in HCOOH (which has no bond to the surface), bonded to H and C; counted from free HCOOH's O bonded to H and C; its sort is unchecked against measurements", "r²SCAN": -0.81, "HSE06": -0.81, "PBEsol": -0.87}, {"member": "amorphous SiO₂ with 4.1 OH per nm²", "note": "1s of O in HCOOH (which has no bond to the surface), bonded to H and C; counted from free HCOOH's O bonded to H and C; its sort is unchecked against measurements", "r²SCAN": -0.69, "HSE06": -0.68, "PBEsol": -0.76}], "agreement": {"margin": 0.1, "all methods": {"on_each_member's_sign": {"agree": 2, "disagree": 0}, "on_each_pair's_order": {"agree": 1, "disagree": 0}}, "HSE06 against r²SCAN": {"on_each_member's_sign": {"agree": 2, "disagree": 0}, "on_each_pair's_order": {"agree": 1, "disagree": 0}, "mean_difference": 0.005, "mean_absolute_difference_as_percent_of_the_mean_size": 0.7, "mean_absolute_difference_in_changes_between_members_as_percent_of_their_mean_size": 8.3}, "PBEsol against r²SCAN": {"on_each_member's_sign": {"agree": 2, "disagree": 0}, "on_each_pair's_order": {"agree": 1, "disagree": 0}, "mean_difference": -0.065, "mean_absolute_difference_as_percent_of_the_mean_size": 8.7, "mean_absolute_difference_in_changes_between_members_as_percent_of_their_mean_size": 8.3}}}]}